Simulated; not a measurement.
{"formula": "SrNiRuO6", "space_group": "C2", "property": "electric field gradients and quadrupole couplings", "method": {"name": "r²SCAN+U (U = 2.4 eV on Ni)", "program": "our DFT code", "known_error": "In our tests on 74 crystals, none a known magnet or with a U, 83 quadrupole couplings lay typically 10% from the measured ones, but small ones can be far off, and in four salts with nearly degenerate d orbitals Fe's Mössbauer splittings were mostly 1.6 to 3 times too large."}, "notes": ["The gradients are for atoms at rest. Vzz is the tensor's principal value of largest size. A coupling is the size of eQVzz/h, for the isotope's tabulated quadrupole moment Q (Stone, IAEA, INDC(NDS)-0833, 2021). A site's number counts its element's sites in the structure's order.", "The gradient at Ni is less sure than the known error says. In our repeats of gradients over 0.3 × 10²¹ V/m² that passed our other checks, our DFT code's and VASP's sizes differed by over a quarter at 17 of 48 sites of Ni and 12 of 44 of Ir, against 4% of all others.", "The gradients are those of the magnetic state, whose order, uneven filling of the orbitals or slight distortion can give a site a gradient or an asymmetry that the structure's symmetry forbids. Where it makes a site's atoms differ, the largest is given. An NQR line leaves out the hyperfine field of that order, which would split it.", "The remaining notes are on the crystal's structure and ground state.", "r²SCAN+U can choose the wrong magnetic order, or give one to a crystal that really has none."], "caution": "Some of these results are doubtful; see the notes after them.", "structure": {"cell": {"a": 4.941, "b": 8.76, "c": 5.373, "beta": 91.28}, "sites": [["Sr", "2a", 0, 0, 0], ["Ni", "2b", 0, 0.3349, 0.5], ["Ru", "2b", 0, 0.6626, 0.5], ["O", "4c", 0.1197, 0.4965, 0.3062], ["O", "4c", 0.1898, 0.8134, 0.3028], ["O", "4c", 0.1877, 0.1983, 0.3045]], "relaxed_in": "r²SCAN+U (U = 2.4 eV on Ni)", "starting_structure": "a calculated one from the Alexandria database"}, "values": {"sites": {"Sr": {"Vzz_1e21_V_per_m2": -5.35, "asymmetry": 0.35, "isotope": "87Sr", "quadrupole_coupling_size_MHz": 39.4, "highest_NQR_line_MHz": 6.51}, "Ni": {"Vzz_1e21_V_per_m2": -2.39, "asymmetry": 0.47, "isotope": "61Ni", "quadrupole_coupling_size_MHz": 9.36, "highest_NQR_line_MHz": 4.85}, "Ru": {"Vzz_1e21_V_per_m2": -9.75, "asymmetry": 0.19, "isotope": "101Ru", "quadrupole_coupling_size_MHz": 108, "highest_NQR_line_MHz": 32.3}, "O1": {"Vzz_1e21_V_per_m2": 5.69, "asymmetry": 0.67, "Vzz_axis": "at 18° to its shortest bond (to Ni)", "isotope": "17O", "quadrupole_coupling_size_MHz": 3.52, "highest_NQR_line_MHz": 0.985}, "O2": {"Vzz_1e21_V_per_m2": -7.75, "asymmetry": 0.93, "Vzz_axis": "at 85° to its shortest bond (to Ni)", "isotope": "17O", "quadrupole_coupling_size_MHz": 4.8, "highest_NQR_line_MHz": 1.28}, "O3": {"Vzz_1e21_V_per_m2": -7.68, "asymmetry": 0.37, "Vzz_axis": "at 89° to its shortest bond (to Ni)", "isotope": "17O", "quadrupole_coupling_size_MHz": 4.75, "highest_NQR_line_MHz": 1.39}}}, "ground_state": {"method": "r²SCAN+U", "program": "our DFT code", "energy_above_hull_meV_per_atom": 74, "magnetic_order": "ferromagnetic", "kind_of_order_is_decided_in_this_method": false}, "notes_on_the_results": {"notes": ["By Löwdin's projections, O1's p orbital along the axis of Vzz holds 1.53 electrons, and the two across it 1.65 each on average; O2's p orbital along the axis of Vzz holds 1.74 electrons, and the two across it 1.56 each on average; O3's p orbital along the axis of Vzz holds 1.72 electrons, and the two across it 1.54 each on average. These counts move charge from anions to cations, so they compare only between sites with like neighbours, and to about 0.03 electron. In our tests an imbalance of under 0.2 electron followed the gradient poorly.", "Where the asymmetry is near 1, Vzz's sign and axis say little.", "The remaining notes are on the crystal's structure and ground state.", "The magnetic order is undecided, since the lowest states are too close to rank with confidence.", "The crystal has moments on Ru, which has no U, and in our tests on such compounds so narrow a gap in r²SCAN+U was typically a seventh of HSE06's.", "The ground state leaves out spin–orbit coupling, which is strong on Ru, and can change or remove the moments, and with them the order and any gap."]}, "run_times": {"this_property": ["Our DFT code, r²SCAN+U single point with electric field gradients (9 atoms, 384 k-points, spin-polarised): 37 s on 16 vCPUs (AMD EPYC).", "Our DFT code, r²SCAN+U single point (9 atoms, 384 k-points, spin-polarised): 37 s on 16 vCPUs (AMD EPYC).", "Together these used 20 vCPU-minutes."]}}